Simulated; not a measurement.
{"formula": "TlCa2MnCl8", "space_group": "P2/m", "property": "refractive index and optical absorption", "method": {"name": "r²SCAN+U+rVV10 by independent particles, moved to HSE06's gap, without excitons, local fields, phonons or spin–orbit coupling", "program": "dft", "known_error": "We have no test on magnets, and in our tests on 54 other crystals with direct gaps over 1.2 eV, it missed the refractive index measured below the gap by 3% on average."}, "notes": ["HSE06 can hold up moments and open a false gap in a compound that is really a metal, as many with one d electron or a mixed valence are.", "The onsets share the error of HSE06's gap. In our tests on 44 magnetic insulators of 3d metals, HSE06 missed the measured gap, mostly an edge of absorption, by 0.7 eV on average, and was usually too wide.", "The remaining notes are on the crystal's structure and ground state.", "In our tests on five chlorides and bromides, the gap in r²SCAN with a U was up to 1.5 eV too narrow.", "r²SCAN+U+rVV10 can choose the wrong magnetic order, or give one to a crystal that really has none."], "caution": "Some of these results are doubtful; see the notes after them.", "structure": {"cell": {"a": 6.079, "b": 8.166, "c": 6.397, "beta": 90.1}, "sites": [["Tl", "1a", 0, 0, 0], ["Ca", "2l", 0.5, 0.2588, 0.5], ["Mn", "1b", 0, 0.5, 0], ["Cl", "2m", 0.2632, 0, 0.6429], ["Cl", "2n", 0.2492, 0.5, 0.6714], ["Cl", "4o", 0.2358, 0.2744, 0.1531]], "relaxed_in": "r²SCAN+U+rVV10 (U = 1.7 eV on Mn)", "starting_structure": "a calculated one from the Alexandria database"}, "values": {"refractive_index_at_long_wavelengths": 2.11, "electronic_permittivity": 4.46, "refractive_index_at_589_nm": 1.91, "refractive_index_at_589_nm_by_polarisation": {"at 30° from c": 1.65, "at 30° from a": 1.89, "along b": 2.15}, "birefringence_at_long_wavelengths": 0.611, "birefringence_at_589_nm": 0.505, "abbe_number": null, "onset_of_direct_absorption_at_1_per_μm_eV": 1.0, "onset_above_band_gap_eV": 0.28, "onset_of_direct_absorption_at_10_per_μm_eV": 1.01, "direct_absorption_at_589_nm_per_μm": 2.2, "efficiency_of_an_ideal_solar_cell_0.5_μm_thick_by_direct_absorption_percent": 9.1}, "ground_state": {"method": "r²SCAN+U+rVV10", "program": "dft", "energy_above_hull_meV_per_atom": 70, "magnetic_order": "antiferromagnetic"}, "notes_on_the_results": {"notes": ["Every transition is moved up by 0.57 eV, which makes the least direct gap 1.00 eV, as in HSE06. The band gap in HSE06 is 0.72 eV, and without phonons nothing is absorbed between the two.", "The transition across r²SCAN+U+rVV10's least direct gap is weak: its Kane energy 2|p|²/m is 0.12 eV, as a mean over polarisations. No transition at that point up to 3.0 eV higher has a mean Kane energy of 1 eV. But absorption is strong just above that gap, so the transition across the least direct gap doesn't describe the edge.", "Some polarisation reaches 1 per μm at 1.00 eV, and each has done so by 2.04 eV. But they don't all reach it at once until 2.57 eV.", "Up to 8 eV, the mean ε₂, smoothed by 0.1 eV, has peaks of 5.3 at 1.1 eV, 0.26 at 2.1 eV, 1.9 at 3.7 eV and 0.78 at 4.5 eV.", "Light of 589 nm lies above the direct gap, so the index there is the real part of a complex one, which we haven't tested and which can change fast with the wavelength. The mean index rises by 0.2150 from 656 to 486 nm, for an Abbe number of 4.2, which doesn't count, since the crystal absorbs at or near those wavelengths.", "Sunlight (AM1.5G) offers 59.8 mA/cm² above the band gap of 0.72 eV, of which a film 500 nm thick on a mirror, with no reflection at its front, absorbs 23.8 by direct transitions. With only the radiative loss of a perfect absorber with that gap, a film's efficiency would be 9.1%. That is as uncertain as the absorption near the edge.", "The shift exceeds the gap that it corrects, so the strength of the absorption near the edge is uncertain. Where that absorption is strong, the index is uncertain too, even at long wavelengths. In a magnet one shift for all transitions is crude, and those within an ion's own shell, which colour many such crystals, are missing. If p, d or f levels of Tl form a band edge, spin–orbit coupling mixes them, which can brighten a weak or forbidden transition, though not one that parity forbids, and can shrink the spread between polarisations."]}, "run_times": {"this_property": ["HSE06 single point with band energies, 2 runs (24 atoms, 18 k-points, bands at 9 k-points, spin-polarised): 63 to 67 s each on 32 vCPUs (Intel Xeon).", "PBEsol+U single point, 2 runs (24 atoms, 4 k-points, spin-polarised): 11 to 14 s each on 4 vCPUs (Intel Xeon).", "PBEsol+U search for the lowest filling of the orbitals (24 atoms, 4 k-points, spin-polarised, light settings): 27 s on 4 vCPUs (Intel Xeon).", "r²SCAN+U+rVV10 single point with independent-particle optics (24 atoms, 128 k-points, 248 bands, k·p interpolation between the k-points, spin-polarised): 3.5 min on 16 vCPUs (Intel Xeon).", "r²SCAN+U+rVV10 single point with independent-particle optics (24 atoms, 128 k-points, 1 k-point for the optics, 61 empty bands, spin-polarised): 1.8 min on 16 vCPUs (Intel Xeon).", "Together these used 2.6 vCPU-hours."]}}